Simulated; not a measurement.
{"formula": "LaAsO3", "space_group": "P2_1/m", "property": "electric field gradients and quadrupole couplings", "method": {"name": "r²SCAN", "program": "dft", "known_error": "In our tests on 74 crystals, 83 quadrupole couplings of various elements lay typically 10% from the measured ones, and within 25% four times in five, though small ones can be far off."}, "notes": ["The gradients are for atoms at rest. Vzz is the tensor's principal value of largest size. A coupling is the size of eQVzz/h, for the isotope's tabulated quadrupole moment Q (Stone, IAEA, INDC(NDS)-0833, 2021). A site's number counts its element's sites in the structure's order.", "The remaining notes are on the crystal's structure and ground state.", "The gap in r²SCAN is typically 20 to 30% too narrow, by our tests."], "values": {"sites": {"La": {"Vzz_1e21_V_per_m2": 7.04, "asymmetry": 0.79, "isotope": "139La", "quadrupole_coupling_size_MHz": 35.1, "highest_NQR_line_MHz": 7.02}, "As": {"Vzz_1e21_V_per_m2": -26.7, "asymmetry": 0.12, "Vzz_axis": "at 63° to its shortest bond (to O)", "isotope": "75As", "quadrupole_coupling_size_MHz": 201, "highest_NQR_line_MHz": 101}, "O1": {"Vzz_1e21_V_per_m2": 7.82, "asymmetry": 0.43, "isotope": "17O", "quadrupole_coupling_size_MHz": 4.84, "highest_NQR_line_MHz": 1.4}, "O2": {"Vzz_1e21_V_per_m2": 8.49, "asymmetry": 0.09, "isotope": "17O", "quadrupole_coupling_size_MHz": 5.26, "highest_NQR_line_MHz": 1.57}}}, "structure": {"cell": {"a": 4.443, "b": 5.321, "c": 6.231, "beta": 105.59}, "sites": [["La", "2e", 0.1629, 0.25, 0.2966], ["As", "2e", 0.4224, 0.25, 0.8533], ["O", "2e", 0.8272, 0.25, 0.8799], ["O", "4f", 0.3072, 0.0031, 0.6581]], "relaxed_in": "r²SCAN", "starting_structure": "a calculated one from the Materials Project"}, "ground_state": {"method": "r²SCAN", "program": "dft", "energy_above_hull_meV_per_atom": 0, "magnetic_order": "none"}, "notes_on_the_results": {"notes": ["By Löwdin's projections, As's p orbital along the axis of Vzz holds 1.02 electrons, and the two across it 0.63 each on average. These counts move charge from anions to cations, so they compare only between sites with like neighbours, and to about 0.03 electron. They can explain a change of tens of percent in a gradient, but no smaller one."]}, "run_times": {"this_property": ["r²SCAN single point with electric field gradients (10 atoms, 270 k-points): 9 s on 4 vCPUs (AMD EPYC).", "r²SCAN single point (10 atoms, 270 k-points): 13 s on 4 vCPUs (AMD EPYC).", "Together these used 88 vCPU-seconds."]}}